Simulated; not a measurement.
{"material": "amorphous Al₂Be₂O₅ on monolayer MoS₂", "family": "amorphous insulators on monolayer channels", "design": {"channel": "MoS2", "host": "Al", "guest": "Be", "share": 0.5, "nitrogen": 0}, "what": "one periodic stack of amorphous Al₂Be₂O₅ and monolayer MoS₂, with two interfaces", "formula": "Al32Be32Mo12H8O84S24", "method": "A stack is periodic, with one perfect trigonal prismatic sheet of 12 formula units between the two faces of a film of the insulator. The film was melted and quenched alone by the learned potential PET-MAD, with every mass set to 25 u, and four hydrogens on each face, which extra anions balance (two H₂O in an oxide). Restraints kept it within 21 Å, the anions apart, and each hydrogen on an anion near its face. That potential, with D3's dispersion, laid the sheet on the film and set the stack's height. Then r²SCAN+rVV10 relaxed its atoms for up to about eight steps at Γ, and r²SCAN at one other k-point lined up the sheet and the film's middle by the potentials at their atoms. The insulator's edges are medians over 6 cells of the glass alone, which PET-MAD quenched and r²SCAN relaxed. They are from PBE0 with 1/ε∞ of exact exchange, in one snapshot of PET-MAD's zero-point and 300 K vibrations. The sheet is cut from the 2H crystal, as r²SCAN+rVV10 relaxes that. Its edges are the free sheet's in HSE06, each moved as spin–orbit coupling moves r²SCAN's. The code is our DFT code, but for the crystal, the spin–orbit shifts and the glass's ε∞, which are VASP's.", "check_against_measurements": {"summary": "This method failed its check, against 20 barriers for holes by photoemission on MoS₂ and WS₂ of one or more layers. A change of insulator was 1.31 eV off (root mean square), where 0.5 was allowed and predicting no change gives 1.28. The values were 1.0 eV off, and the worst, one each of TiO₂ and ZnO, 2.5 eV. Three changes of channel on silica were 0.95 eV off, against 0.57. Six conduction edges by internal photoemission were from 0.4 eV too low to 1.4 eV too high. These figures are from before hydrogen was tethered to the anions in the melt. The channel's gap, which the barrier for electrons subtracts, is unchecked, as are the density, the permittivity and the bonds.", "properties": {}}, "caveats": ["The barriers rest on the dipoles of the film's faces, which the potential and the assumed amount of hydrogen set, and the standard errors leave that out. The potential feels no long-range field, and nothing keeps a film unpolarised. So a stack's barriers are for the film's middle, between faces whose own can differ by 2 eV. An insulator that is grown on a sheet may meet it quite differently, and its screening of the sheet's gap isn't included.", "A stack has a gap if r²SCAN gives it over 0.3 eV at its one k-point. The others are averaged in, and the mean is unsound if they are the majority.", "By our own rule, a cell is partly crystallised if its cations' strongest Bragg peak is over half a perfect crystal's. Glassy ones have 0.15 to 0.4 of it, and some lie between.", "The hybrid's gaps of these glasses can miss those of real films by about 2 eV either way. Silica's is 9.9 eV against a measured 8.9 (Afanas'ev and Stesmans, 2000).", "The quick quench leaves defects in some films, such as molecules of water, or silicon with under four anions."], "against_photoemission": "This very pair wasn't compared. In the check's Al₂O₃ on monolayer MoS₂, the insulator's conduction edge over the channel's valence edge is 0.31 eV above one group's measured value, and the barrier for holes is 0.61 eV below one group's measured value. In the check's Al₂O₃ on multilayer MoS₂, the barrier for holes is within 0.1 eV of the median of 2 series of measurements (whose values span 0.0 eV). In the check's Al₀.₅₇Hf₀.₄₃O₁.₇₂ on multilayer MoS₂, the barrier for holes is 0.18 eV below one group's measured value. In the check's Al₀.₇₁Hf₀.₂₉O₁.₆₅ on multilayer MoS₂, the barrier for holes is 0.25 eV below one group's measured value. This design may miss by another amount.", "this_stack": {"electron_barrier_ev": 2.909, "hole_barrier_ev": 2.667, "r2scan_gap_at_one_k_point_ev": 2.114}, "mean_of_all_stacks": {"electron_barrier_ev": 2.913, "hole_barrier_ev": 2.667, "percent_with_a_gap": 100.0}, "partly_crystallised": false, "strongest_bragg_peak_of_the_cations": 0.134, "closest_pair_across_without_hydrogen": {"atoms": "S–O", "angstrom": 2.89}, "hydrogens_on_no_anion": 0, "oxygens_with_two_or_more_hydrogens": 0, "quench_ps": 15.0, "structure_from_learned_potential": {"lattice_angstrom": [[11.0, 0.0, 0.0], [-5.5, 9.526, 0.0], [0.0, 0.0, 25.874]], "sites_fractional": [["Mo", 0.1565, 0.6379, 0.059], ["S", 0.8231, 0.3058, 0.9998], ["S", 0.8234, 0.305, 0.1201], ["Mo", 0.3236, 0.9727, 0.0592], ["S", 0.9885, 0.6386, 0.9998], ["S", 0.9914, 0.6398, 0.1199], ["Mo", 0.1558, 0.1396, 0.0597], ["S", 0.8223, 0.8053, 0.0009], ["S", 0.8239, 0.8068, 0.1206], ["Mo", 0.3231, 0.4719, 0.0598], ["S", 0.9888, 0.1384, 0.9997], ["S", 0.9901, 0.1399, 0.1201], ["Mo", 0.4914, 0.8057, 0.0589], ["S", 0.1565, 0.4709, 0.9994], ["S", 0.1563, 0.4722, 0.1195], ["Mo", 0.4889, 0.3044, 0.0608], ["S", 0.1555, 0.9726, 0.9996], ["S", 0.1568, 0.9739, 0.1193], ["Mo", 0.656, 0.6385, 0.0607], ["S", 0.3243, 0.306, 0.0003], ["S", 0.3221, 0.3057, 0.1202], ["Mo", 0.8233, 0.973, 0.0602], ["S", 0.4908, 0.6379, 0.9997], ["S", 0.4889, 0.6395, 0.1199], ["Mo", 0.6566, 0.1387, 0.0599], ["S", 0.3238, 0.8055, 0.9988], ["S", 0.3247, 0.8045, 0.1179], ["Mo", 0.8231, 0.4715, 0.0603], ["S", 0.491, 0.1404, 0.9999], ["S", 0.4895, 0.1377, 0.1202], ["Mo", 0.9898, 0.806, 0.06], ["S", 0.6548, 0.4704, 0.0015], ["S", 0.6564, 0.4717, 0.1209], ["Mo", 0.9896, 0.3048, 0.0597], ["S", 0.6582, 0.9735, 0.9994], ["S", 0.6557, 0.9722, 0.1196], ["O", 0.5534, 0.2433, 0.465], ["O", 0.474, 0.784, 0.5469], ["O", 0.6783, 0.1698, 0.5253], ["Al", 0.0588, 0.2809, 0.6784], ["Al", 0.0135, 0.1916, 0.3587], ["O", 0.9148, 0.4379, 0.3295], ["O", 0.7394, 0.4833, 0.5124], ["O", 0.9158, 0.4686, 0.5859], ["Al", 0.6151, 0.6101, 0.5862], ["O", 0.3425, 0.5421, 0.7999], ["O", 0.6483, 0.0952, 0.7151], ["Al", 0.2471, 0.932, 0.4851], ["Be", 0.0566, 0.2676, 0.8593], ["Be", 0.4454, 0.4617, 0.672], ["O", 0.2756, 0.8056, 0.7025], ["O", 0.5496, 0.8507, 0.669], ["O", 0.6, 0.901, 0.3602], ["Be", 0.6328, 0.3243, 0.5154], ["O", 0.6341, 0.8013, 0.8465], ["Al", 0.101, 0.6378, 0.5391], ["Be", 0.0872, 0.0638, 0.3128], ["O", 0.6433, 0.2037, 0.3433], ["O", 0.3886, 0.2192, 0.3749], ["Al", 0.1403, 0.3593, 0.5626], ["Al", 0.6731, 0.6167, 0.3096], ["O", 0.8116, 0.983, 0.5122], ["Al", 0.166, 0.5976, 0.7202], ["O", 0.755, 0.036, 0.6045], ["O", 0.9785, 0.495, 0.4966], ["O", 0.0398, 0.112, 0.6945], ["Be", 0.037, 0.3405, 0.7849], ["Be", 0.7901, 0.2909, 0.3108], ["Al", 0.1509, 0.7717, 0.6529], ["Be", 0.413, 0.7752, 0.7032], ["O", 0.436, 0.3542, 0.6317], ["O", 0.8979, 0.281, 0.6743], ["O", 0.625, 0.7203, 0.7455], ["Be", 0.2292, 0.111, 0.4055], ["Al", 0.6306, 0.0262, 0.6501], ["O", 0.2162, 0.5317, 0.5332], ["O", 0.7274, 0.7256, 0.4593], ["Be", 0.9199, 0.3863, 0.5383], ["Be", 0.0091, 0.8012, 0.3061], ["O", 0.6646, 0.7642, 0.2789], ["O", 0.9567, 0.9751, 0.598], ["O", 0.7926, 0.2017, 0.2685], ["O", 0.8935, 0.1605, 0.8644], ["Al", 0.4742, 0.1754, 0.3287], ["Be", 0.625, 0.7954, 0.3341], ["O", 0.8597, 0.1646, 0.3834], ["O", 0.0865, 0.885, 0.6439], ["O", 0.5533, 0.4808, 0.4344], ["O", 0.0772, 0.5491, 0.4054], ["O", 0.1612, 0.2176, 0.8837], ["O", 0.8448, 0.7178, 0.8007], ["Al", 0.6032, 0.3667, 0.6246], ["Be", 0.9552, 0.5199, 0.443], ["O", 0.6071, 0.6674, 0.3633], ["Al", 0.039, 0.0816, 0.7613], ["O", 0.3598, 0.9875, 0.3208], ["O", 0.3915, 0.191, 0.2692], ["O", 0.8645, 0.9738, 0.7826], ["Be", 0.558, 0.1048, 0.4788], ["O", 0.8721, 0.2776, 0.7748], ["O", 0.5745, 0.4518, 0.2868], ["Al", 0.929, 0.5935, 0.3539], ["O", 0.0351, 0.5918, 0.6773], ["O", 0.5737, 0.016, 0.4354], ["O", 0.8546, 0.5624, 0.4161], ["O", 0.3649, 0.2459, 0.813], ["O", 0.3807, 0.9973, 0.7819], ["O", 0.0874, 0.42, 0.8402], ["Be", 0.4304, 0.3476, 0.2701], ["Al", 0.7829, 0.9789, 0.8457], ["Be", 0.5341, 0.1248, 0.5625], ["O", 0.1279, 0.3763, 0.3451], ["O", 0.9609, 0.2723, 0.5428], ["O", 0.0906, 0.7514, 0.3408], ["O", 0.5709, 0.5575, 0.8254], ["Be", 0.3015, 0.4914, 0.7362], ["O", 0.1938, 0.7489, 0.4838], ["O", 0.1892, 0.6655, 0.7853], ["O", 0.2221, 0.762, 0.5909], ["O", 0.4593, 0.8231, 0.7673], ["Be", 0.1673, 0.3248, 0.2949], ["O", 0.7235, 0.7731, 0.5619], ["Al", 0.2752, 0.0067, 0.264], ["O", 0.0946, 0.0893, 0.3728], ["Al", 0.04, 0.8843, 0.5764], ["O", 0.8528, 0.8845, 0.8831], ["O", 0.4991, 0.0235, 0.6099], ["Be", 0.2052, 0.552, 0.8177], ["O", 0.5465, 0.2691, 0.5668], ["O", 0.2635, 0.9023, 0.2143], ["Al", 0.5494, 0.011, 0.7727], ["Be", 0.8373, 0.5611, 0.5626], ["Al", 0.4927, 0.8348, 0.4183], ["O", 0.3112, 0.3927, 0.2661], ["Be", 0.2012, 0.6735, 0.4332], ["Be", 0.311, 0.0881, 0.7916], ["O", 0.8312, 0.8428, 0.6867], ["O", 0.7116, 0.3532, 0.6695], ["O", 0.1015, 0.2337, 0.797], ["Al", 0.4306, 0.4207, 0.795], ["Al", 0.8057, 0.8104, 0.7542], ["Be", 0.7959, 0.2301, 0.7224], ["O", 0.2323, 0.9661, 0.4194], ["Al", 0.4006, 0.6223, 0.5185], ["O", 0.5501, 0.6083, 0.6483], ["O", 0.979, 0.711, 0.5528], ["O", 0.1603, 0.3764, 0.6282], ["O", 0.4627, 0.5132, 0.5476], ["O", 0.2728, 0.2017, 0.4582], ["O", 0.7667, 0.6135, 0.9064], ["O", 0.8548, 0.6754, 0.3135], ["Al", 0.2525, 0.8723, 0.3682], ["O", 0.1248, 0.4125, 0.7324], ["Be", 0.5761, 0.6366, 0.4246], ["Al", 0.8886, 0.4301, 0.6523], ["O", 0.3949, 0.4215, 0.728], ["O", 0.1586, 0.992, 0.526], ["Be", 0.8099, 0.9338, 0.5773], ["Al", 0.7226, 0.6955, 0.8591], ["O", 0.3298, 0.6151, 0.7008], ["Al", 0.6806, 0.0837, 0.3783], ["O", 0.1494, 0.032, 0.7929], ["Al", 0.7985, 0.1154, 0.5417], ["O", 0.4136, 0.0003, 0.5179], ["Al", 0.5139, 0.7008, 0.7982], ["Be", 0.046, 0.4493, 0.3588], ["Al", 0.6421, 0.764, 0.6798], ["Al", 0.3988, 0.8738, 0.5697], ["O", 0.0986, 0.9495, 0.2836], ["Be", 0.7477, 0.8254, 0.5042], ["O", 0.7212, 0.5406, 0.6032], ["O", 0.2331, 0.2681, 0.5506], ["Be", 0.2026, 0.1855, 0.8286], ["Be", 0.3043, 0.8255, 0.7674], ["Be", 0.8098, 0.1948, 0.8244], ["Be", 0.9787, 0.9612, 0.6574], ["Al", 0.4485, 0.2999, 0.4353], ["O", 0.321, 0.7759, 0.3972], ["Be", 0.3776, 0.363, 0.5767], ["O", 0.0524, 0.1704, 0.2905], ["O", 0.6678, 0.0567, 0.823], ["O", 0.4671, 0.6812, 0.4512], ["Be", 0.2124, 0.1535, 0.5127], ["Al", 0.7297, 0.5676, 0.4578], ["H", 0.8771, 0.2254, 0.2502], ["H", 0.3614, 0.4935, 0.2681], ["H", 0.7045, 0.8218, 0.249], ["H", 0.3451, 0.9068, 0.1991], ["H", 0.9432, 0.923, 0.8991], ["H", 0.2132, 0.2408, 0.9154], ["H", 0.7228, 0.5137, 0.9027], ["H", 0.9415, 0.7637, 0.812]]}, "structure_after_r2scan": {"lattice_angstrom": [[11.0, 0.0, 0.0], [-5.5, 9.526, 0.0], [0.0, 0.0, 25.874]], "sites_fractional": [["Mo", 0.1359, 0.6025, 0.0611], ["S", 0.803, 0.27, 0.0012], ["S", 0.8032, 0.2695, 0.122], ["Mo", 0.3028, 0.9364, 0.0612], ["S", 0.9686, 0.6028, 0.0011], ["S", 0.9704, 0.6034, 0.122], ["Mo", 0.1355, 0.1028, 0.0616], ["S", 0.8021, 0.77, 0.0023], ["S", 0.8032, 0.7697, 0.1227], ["Mo", 0.3031, 0.4368, 0.0617], ["S", 0.9688, 0.1024, 0.0013], ["S", 0.97, 0.1036, 0.1223], ["Mo", 0.4703, 0.7695, 0.0609], ["S", 0.1363, 0.4357, 0.0009], ["S", 0.1361, 0.4367, 0.1219], ["Mo", 0.4699, 0.2692, 0.0624], ["S", 0.1353, 0.9362, 0.0009], ["S", 0.1361, 0.9367, 0.1214], ["Mo", 0.6364, 0.6028, 0.0621], ["S", 0.3039, 0.27, 0.002], ["S", 0.3023, 0.2695, 0.1222], ["Mo", 0.8032, 0.9366, 0.0622], ["S", 0.4706, 0.6024, 0.001], ["S", 0.4694, 0.6036, 0.1221], ["Mo", 0.6365, 0.1032, 0.0616], ["S", 0.3029, 0.7695, 0.0006], ["S", 0.3035, 0.7687, 0.1206], ["Mo", 0.8031, 0.4364, 0.0619], ["S", 0.4701, 0.1037, 0.0013], ["S", 0.4693, 0.1018, 0.122], ["Mo", 0.9692, 0.7696, 0.0617], ["S", 0.6354, 0.4353, 0.0022], ["S", 0.6367, 0.4361, 0.1227], ["Mo", 0.9696, 0.2696, 0.0616], ["S", 0.6378, 0.9372, 0.0011], ["S", 0.6353, 0.9359, 0.122], ["O", 0.558, 0.2542, 0.4648], ["O", 0.4794, 0.7944, 0.5463], ["O", 0.6821, 0.1733, 0.5243], ["Al", 0.0646, 0.29, 0.6784], ["Al", 0.0179, 0.2007, 0.3558], ["O", 0.9175, 0.4493, 0.3286], ["O", 0.7433, 0.4961, 0.5119], ["O", 0.9148, 0.4738, 0.5861], ["Al", 0.6194, 0.6204, 0.5861], ["O", 0.3487, 0.5492, 0.8001], ["O", 0.6556, 0.1028, 0.7158], ["Al", 0.2526, 0.9419, 0.4844], ["Be", 0.0624, 0.2732, 0.8602], ["Be", 0.4504, 0.4714, 0.6719], ["O", 0.2817, 0.8126, 0.7027], ["O", 0.5569, 0.8596, 0.6696], ["O", 0.6011, 0.9095, 0.3578], ["Be", 0.6335, 0.3395, 0.5148], ["O", 0.6394, 0.8067, 0.8476], ["Al", 0.1089, 0.6483, 0.5381], ["Be", 0.0947, 0.0743, 0.3102], ["O", 0.6466, 0.2136, 0.3409], ["O", 0.3926, 0.2293, 0.374], ["Al", 0.1445, 0.3692, 0.5625], ["Al", 0.6742, 0.6225, 0.3094], ["O", 0.8221, 0.9941, 0.5122], ["Al", 0.1718, 0.6054, 0.7202], ["O", 0.7622, 0.0446, 0.6043], ["O", 0.9824, 0.5052, 0.4965], ["O", 0.0449, 0.1208, 0.6946], ["Be", 0.044, 0.3471, 0.7855], ["Be", 0.7929, 0.3049, 0.3082], ["Al", 0.1579, 0.7802, 0.6529], ["Be", 0.4198, 0.7829, 0.7036], ["O", 0.4409, 0.3647, 0.631], ["O", 0.903, 0.2896, 0.675], ["O", 0.6314, 0.7282, 0.7461], ["Be", 0.2332, 0.121, 0.4044], ["Al", 0.6378, 0.0346, 0.6502], ["O", 0.2202, 0.5426, 0.5334], ["O", 0.7315, 0.7368, 0.4581], ["Be", 0.9231, 0.3958, 0.5382], ["Be", 0.0123, 0.8104, 0.3044], ["O", 0.6587, 0.7643, 0.2769], ["O", 0.9629, 0.9821, 0.5983], ["O", 0.7913, 0.2235, 0.2623], ["O", 0.8997, 0.1651, 0.8655], ["Al", 0.4783, 0.1888, 0.3268], ["Be", 0.6247, 0.802, 0.332], ["O", 0.8617, 0.1728, 0.3785], ["O", 0.0934, 0.8934, 0.6444], ["O", 0.5582, 0.4913, 0.4336], ["O", 0.0812, 0.5571, 0.4049], ["O", 0.1662, 0.2207, 0.884], ["O", 0.8487, 0.7212, 0.8023], ["Al", 0.6084, 0.3765, 0.6246], ["Be", 0.9599, 0.53, 0.4426], ["O", 0.6104, 0.6772, 0.3626], ["Al", 0.0441, 0.0876, 0.7613], ["O", 0.3642, 0.9991, 0.3203], ["O", 0.3905, 0.1987, 0.2674], ["O", 0.871, 0.9783, 0.7837], ["Be", 0.564, 0.115, 0.478], ["O", 0.879, 0.2831, 0.776], ["O", 0.576, 0.4533, 0.2894], ["Al", 0.9322, 0.6046, 0.353], ["O", 0.0413, 0.5996, 0.677], ["O", 0.5771, 0.0264, 0.4333], ["O", 0.86, 0.5737, 0.4156], ["O", 0.3709, 0.2529, 0.8132], ["O", 0.3871, 0.0043, 0.7826], ["O", 0.0946, 0.4263, 0.8411], ["Be", 0.4318, 0.3559, 0.2693], ["Al", 0.789, 0.9837, 0.847], ["Be", 0.5442, 0.1356, 0.5621], ["O", 0.1296, 0.386, 0.342], ["O", 0.9659, 0.2828, 0.5424], ["O", 0.0937, 0.7622, 0.34], ["O", 0.5759, 0.5633, 0.8257], ["Be", 0.3075, 0.4992, 0.7368], ["O", 0.1989, 0.7585, 0.4824], ["O", 0.1945, 0.6722, 0.7857], ["O", 0.2289, 0.7727, 0.5905], ["O", 0.4654, 0.8301, 0.7677], ["Be", 0.1703, 0.3358, 0.2916], ["O", 0.7279, 0.7823, 0.561], ["Al", 0.2799, 0.0135, 0.2628], ["O", 0.1012, 0.1002, 0.3703], ["Al", 0.0481, 0.8934, 0.5767], ["O", 0.8571, 0.8873, 0.8851], ["O", 0.5077, 0.0338, 0.6096], ["Be", 0.2109, 0.5591, 0.8184], ["O", 0.555, 0.2792, 0.5667], ["O", 0.2737, 0.9027, 0.216], ["Al", 0.5558, 0.0178, 0.7734], ["Be", 0.8422, 0.5708, 0.5628], ["Al", 0.496, 0.8446, 0.4167], ["O", 0.3165, 0.4049, 0.2641], ["Be", 0.2067, 0.6821, 0.4321], ["Be", 0.317, 0.0947, 0.7919], ["O", 0.839, 0.8499, 0.6879], ["O", 0.7154, 0.3633, 0.6701], ["O", 0.1076, 0.2399, 0.797], ["Al", 0.4369, 0.4275, 0.7949], ["Al", 0.8118, 0.8146, 0.7553], ["Be", 0.8038, 0.2358, 0.7237], ["O", 0.2362, 0.9759, 0.4187], ["Al", 0.4048, 0.6329, 0.5181], ["O", 0.5558, 0.6188, 0.6485], ["O", 0.9856, 0.7197, 0.5531], ["O", 0.1654, 0.385, 0.6281], ["O", 0.4663, 0.524, 0.5477], ["O", 0.2771, 0.2113, 0.4575], ["O", 0.7614, 0.6116, 0.9086], ["O", 0.8572, 0.6851, 0.3122], ["Al", 0.2562, 0.8829, 0.3674], ["O", 0.1306, 0.4202, 0.7328], ["Be", 0.5797, 0.647, 0.4239], ["Al", 0.8918, 0.4379, 0.6528], ["O", 0.4008, 0.4294, 0.7281], ["O", 0.1641, 0.0012, 0.5256], ["Be", 0.8176, 0.9426, 0.5768], ["Al", 0.7259, 0.699, 0.8605], ["O", 0.3361, 0.6226, 0.7011], ["Al", 0.6823, 0.0925, 0.3757], ["O", 0.1556, 0.0386, 0.7925], ["Al", 0.805, 0.1244, 0.5416], ["O", 0.4185, 0.0094, 0.5174], ["Al", 0.52, 0.7079, 0.7987], ["Be", 0.0486, 0.459, 0.3574], ["Al", 0.65, 0.7733, 0.6805], ["Al", 0.4056, 0.885, 0.5693], ["O", 0.1026, 0.9576, 0.2811], ["Be", 0.7539, 0.836, 0.5035], ["O", 0.725, 0.5504, 0.6029], ["O", 0.2373, 0.2782, 0.5497], ["Be", 0.2086, 0.1922, 0.8283], ["Be", 0.3099, 0.8323, 0.768], ["Be", 0.8159, 0.1992, 0.8254], ["Be", 0.9852, 0.9682, 0.6577], ["Al", 0.4527, 0.31, 0.4342], ["O", 0.3243, 0.7851, 0.3954], ["Be", 0.3802, 0.3738, 0.5769], ["O", 0.059, 0.1801, 0.2878], ["O", 0.6743, 0.0617, 0.8236], ["O", 0.4702, 0.6913, 0.4503], ["Be", 0.216, 0.1623, 0.5119], ["Al", 0.7348, 0.5796, 0.457], ["H", 0.8694, 0.254, 0.2393], ["H", 0.3656, 0.506, 0.265], ["H", 0.6964, 0.8194, 0.2462], ["H", 0.3542, 0.8947, 0.2077], ["H", 0.9516, 0.9259, 0.8973], ["H", 0.2235, 0.2482, 0.9145], ["H", 0.7149, 0.5118, 0.9038], ["H", 0.9453, 0.7614, 0.8131]]}, "definitions": "The barrier for holes is the channel's valence edge less the insulator's, and that for electrons is the insulator's conduction edge less the channel's. By our own rule, the glass's valence edge passes over one filled level for every 20 anions, which in oxides usually puts it 0.2 to 0.7 eV under the highest, and with nitrogen can put it further. Its conduction edge passes over up to as many empty levels that are spread over fewer than ten atoms.", "run_times": ["r²SCAN and HSE06 on the channel in our DFT code, 2 runs (3 to 12 atoms): 8 to 30 s each on 16 vCPUs (AMD EPYC, Intel Xeon).", "melt, quench and vibrations of the glass with PET-MAD, 6 runs (135 atoms): 2,128 to 3,064 s each on 4 vCPUs (AMD EPYC).", "r²SCAN relaxation of the glass in our DFT code, 6 runs (135 atoms): 170 to 282 s each on 16 vCPUs (AMD EPYC, Intel Xeon).", "levels of the glass in our DFT code, once with HSE06 and twice with dielectric-dependent PBE0, 6 runs (135 atoms): 142 to 281 s each on 16 vCPUs (AMD EPYC, Intel Xeon).", "melt and quench of the film with PET-MAD, 16 runs (156 atoms): 2,187 to 2,995 s each on 4 vCPUs (AMD EPYC).", "relaxation of the sheet on the film with PET-MAD and D3, 16 runs (192 atoms): 535 to 878 s each on 4 vCPUs (AMD EPYC).", "r²SCAN+rVV10 relaxation of the stack in our DFT code, 16 runs (192 atoms): 55 to 105 s each on 16 vCPUs (AMD EPYC, Intel Xeon)."]}